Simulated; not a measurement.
{"formula": "C5H4BrCl2CuN", "space_group": "C2/c", "property": "orbital make-up of the electronic states", "method": {"name": "r²SCAN+rVV10, with Löwdin's projections of the states", "program": "our DFT code", "known_error": "In our tests on 61 crystals, our DFT code and VASP agreed within 0.05 eV on a centre and 1 point on a share nine times in ten, but another choice of orbitals often changes a share by 10 to 60% of itself, and typically moves a centre by 0.1 eV, or by 0.3 for an early metal's d and 0.7 for a metal's p."}, "notes": ["Our DFT code projects the states on free atoms' orbitals, made orthogonal by Löwdin's method, and our own script averages over energy, so counts and shares are approximate.", "A shell's centre is the mean energy of the middle 80% of its filled states, over all its element's atoms, and its marks are the means around their 10% and 90% points. Its count includes its share of the bonds, so a formally empty shell has one too.", "Energies are from the valence-band top, and states are counted down to −12 eV. A shell may have gaps between its marks, so its centre is a mean and needn't be a level. Weight in a distant band can pull a mark far out, and the centre too.", "The shares of the highest filled and the lowest empty state are means over any states that are degenerate with them. Those within 0.3 eV can differ, since a flatter band nearby can outweigh that state.", "The rest of the states lies in shells that aren't named, such as most elements' outer s, or in no orbital, as between the atoms. Most metals' empty p shells aren't projected on, so their neighbours' counts and shares take in part of that weight.", "These states are calculated without spin–orbit coupling, which would split Br 4p.", "The remaining notes are on the crystal's structure and ground state.", "r²SCAN binds monovalent Cu in halides too weakly against divalent Cu and the metal, by 0.3 to 0.5 eV for each Cu atom in our tests against measurement. So it makes the real CuCl, CuBr and CuI unstable, and halides with less Cu too stable.", "Without a U, the gap in r²SCAN+rVV10 of a compound with moments on an open d shell can be several times too narrow.", "r²SCAN+rVV10 can choose the wrong magnetic order, or give one to a crystal that really has none."], "caution": "Some of these results are doubtful; see the notes after them.", "values": {"filled_shells": {"N 2p": {"electrons_per_atom": 3.6, "centre_eV": -5.4, "lower_mark_eV": -10.7, "upper_mark_eV": -1.7}, "H 1s": {"electrons_per_atom": 0.7, "centre_eV": -6.12, "lower_mark_eV": -10.2, "upper_mark_eV": -3.6}, "Cu 3d": {"electrons_per_atom": 9.3, "centre_eV": -2.08, "lower_mark_eV": -3.9, "upper_mark_eV": -0.5}, "C 2p": {"electrons_per_atom": 2.8, "centre_eV": -5.26, "lower_mark_eV": -10.0, "upper_mark_eV": -1.6}, "Br 4p": {"electrons_per_atom": 5.0, "centre_eV": -2.6, "lower_mark_eV": -6.0, "upper_mark_eV": -1.0}, "Cl 3p": {"electrons_per_atom": 5.6, "centre_eV": -2.15, "lower_mark_eV": -4.1, "upper_mark_eV": -0.4}}, "shares_within_0.3_eV_of_the_valence_band_top_percent": {"Cl 3p": 50, "Cu 3d": 37, "N 2p": 5, "Br 4p": 3, "C 2p": 2, "the rest": 3}, "shares_within_0.3_eV_of_the_conduction_band_bottom_percent": {"Cu 3d": 53, "Cl 3p": 32, "N 2p": 7, "C 2p": 2, "Br 4p": 1, "H 1s": 1, "the rest": 5}, "shares_of_the_highest_filled_state_percent": {"Cu 3d": 46, "Cl 3p": 46, "Br 4p": 3, "C 2p": 1, "N 2p": 1, "the rest": 2}, "shares_of_the_lowest_empty_state_percent": {"Cu 3d": 54, "Cl 3p": 32, "N 2p": 6, "C 2p": 2, "Br 4p": 1, "H 1s": 1, "the rest": 5}}, "structure": {"cell": {"a": 15.615, "b": 9.003, "c": 11.999, "beta": 102.51}, "sites": [["N", "8f", 0.1045, 0.248, 0.0682], ["H", "8f", -0.0033, 0.2037, 0.9403], ["H", "8f", 0.0676, -0.01, 0.8618], ["H", "8f", 0.2238, 0.0722, 0.4523], ["H", "8f", 0.199, 0.4216, 0.8817], ["Cu", "8f", 0.0438, 0.4149, 0.1303], ["C", "8f", 0.0632, 0.1691, 0.9772], ["C", "8f", 0.1033, 0.0521, 0.9344], ["C", "8f", 0.1866, 0.2117, 0.1174], ["C", "8f", 0.1896, 0.0169, 0.985], ["C", "8f", 0.2331, 0.0994, 0.0779], ["Br", "8f", 0.2398, 0.3204, 0.2485], ["Cl", "4e", 0, 0.2432, 0.25], ["Cl", "4e", 0, 0.5867, 0.25], ["Cl", "8f", 0.1006, 0.413, 0.528]], "relaxed_in": "r²SCAN+rVV10", "starting_structure": "a measured one from the Crystallography Open Database"}, "ground_state": {"method": "r²SCAN+rVV10", "program": "our DFT code", "energy_above_hull_meV_per_atom": 272, "magnetic_order": "antiferromagnetic"}, "notes_on_the_results": {"notes": ["What a shell has below the lowest energy that is counted, as in the 2s bands of N, O and F, is left out, so its count can be short. That limit may run through a band here, so the marks and centres of N 2p and H 1s may depend on it."]}, "run_times": {"this_property": ["Our DFT code, r²SCAN+rVV10 single point with density of states (56 atoms, 48 k-points, 320-point k-mesh for the density of states, spin-polarised): 9.9 min on 16 vCPUs (AMD EPYC)."]}}